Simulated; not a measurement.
{"formula": "ZnCr2SnO6", "space_group": "R3", "property": "band gap", "method": {"name": "HSE06, without phonons or spin–orbit coupling, but for the values that name the coupling", "program": "dft", "known_error": "In our tests on 44 magnetic insulators of 3d metals, HSE06 missed the measured gap, mostly an edge of absorption, by 0.7 eV on average, and was usually too wide."}, "notes": ["The least direct gap is taken within one spin.", "Excitations within a partly filled d shell can absorb light far below this gap.", "That is with the moments along c, and is only an estimate, since a magnet's band edges may be other states in the two methods.", "Coordinates of k are in the reciprocal axes of the conventional cell.", "The remaining notes are on the crystal's structure and ground state.", "r²SCAN+U can choose the wrong magnetic order, or give one to a crystal that really has none."], "structure": {"cell": {"a": 5.142, "c": 13.744}, "sites": [["Zn", "3a", 0, 0, 0], ["Cr", "3a", 0, 0, 0.2149], ["Cr", "3a", 0, 0, 0.7165], ["Sn", "3a", 0, 0, 0.5111], ["O", "9b", 0.0388, 0.6853, 0.7877], ["O", "9b", 0.047, 0.3574, 0.2858]], "relaxed_in": "r²SCAN+U (U = 1 eV on Cr)", "starting_structure": "a calculated one from the Alexandria database"}, "values": {"band_gap_eV": 3.97, "gap_type": "indirect", "valence_top_at": "zone-boundary point k = (0, 0.5, 1)", "conduction_bottom_at": "Γ", "least_direct_gap_eV": 4.14, "least_direct_gap_at": "zone-boundary point k = (0, 0.5, 1)", "band_gap_with_spin_orbit_eV": 3.97, "sizes_of_the_largest_moments_within_atomic_spheres_μB": {"Cr": 2.48}}, "ground_state": {"method": "r²SCAN+U", "program": "dft", "energy_above_hull_meV_per_atom": 104, "band_gap_eV": 2.67, "band_gap_with_spin_orbit_eV": 2.67, "magnetic_order": "ferromagnetic"}, "notes_on_the_results": {"notes": ["Both edges belong to the majority spin.", "Spin–orbit coupling doesn't change the gap in r²SCAN+U on this structure, and so is taken not to change HSE06's."]}, "run_times": {"this_property": ["HSE06 single point (10 atoms, 4×4×4 k-mesh, spin-polarised): 21 s on 16 vCPUs (Intel Xeon)."]}}